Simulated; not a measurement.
{"formula": "Mo2Si", "space_group": "I4/mcm", "property": "surface energy and work function", "of": {"face": "(1 0 0)", "termination": "Mo, with Si at 0.93 Å beneath it as cut"}, "method": {"name": "r²SCAN on a slab", "program": "dft", "known_error": "In our r²SCAN tests, work functions were 0.2 eV too low on average and up to 0.7 (37 faces of 16 crystals), and five elements' mean surface energies within 21% of measurement; compounds' are untested."}, "notes": ["The surface stress is rough: in our test on one face of a metal, it went from 0.8 to 1.9 N/m with the mesh and the thickness.", "The cut breaks 41.1 Mo–Mo (2.91 to 3.16 Å) and 27.4 Mo–Si (2.55 Å) bonds per nm², for the two new faces together.", "The slab is bare and stoichiometric. A learned potential (PET-OMat) chose its cut and starting positions, from which r²SCAN relaxed it. A reconstruction may have been missed, and no other thickness was tried."], "values": {"surface_energy_J_per_m2": 2.98, "work_function_eV": 4.09, "tensile_surface_stress_averaged_over_directions_N_per_m": 2.6, "outer_atoms_move_out_from_slab_middle_A": {"Mo": -0.23}}, "structure": {"cell": {"a": 5.93, "c": 4.922}, "sites": [["Mo", "8h", 0.1578, 0.6578, 0], ["Si", "4a", 0, 0, 0.25]], "relaxed_in": "r²SCAN", "starting_structure": "a calculated one from the Alexandria database", "slab": {"atoms": 30, "thickness_A": 14.8, "surface_cell": {"a": 4.92, "b": 5.93, "gamma": 90.0}}}, "ground_state": {"method": "r²SCAN", "program": "dft", "energy_above_hull_meV_per_atom": 61, "magnetic_order": "none"}, "run_times": {"this_property": ["The learned potential PET-OMat, first guess at the structure, which DFT may not use (6 atoms): 9 s on 4 vCPUs (AMD EPYC).", "The learned potential PET-OMat, screening and relaxations of candidate slabs, 4 runs (at most 112 atoms): from 32 s (1 face) to 2.2 min (13 faces) on 16 vCPUs (AMD EPYC), summing to 3.9 min.", "r²SCAN relaxation in a fixed cell (24 atoms, 64 k-points, cell with vacuum, 6 steps): 4 s on one H100 GPU.", "r²SCAN relaxation in a fixed cell, 3 runs (cell with vacuum): from 16 s (30 atoms, 56 k-points, 5 steps) to 59 s (48 atoms, 40 k-points, 7 steps) on 16 vCPUs, summing to 1.8 min.", "r²SCAN single point, 4 runs: from 21 s (6 atoms, 2,304 k-points) to 4.4 min (24 atoms, 144 k-points, cell with vacuum) on 4 vCPUs, summing to 5.6 min.", "r²SCAN single point, 4 runs: from 20 s (24 atoms, 144 k-points, cell with vacuum) to 53 s (48 atoms, 77 k-points, cell with vacuum) on 16 vCPUs, summing to 2.4 min.", "Together these used 2.5 vCPU-hours and 4 s of an H100.", "These runs were for 4 cuts of its faces together."]}}